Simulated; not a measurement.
{"formula": "ScIrGa4Al", "space_group": "P4/mmm", "property": "orbital make-up of the electronic states", "method": {"name": "r²SCAN, with Löwdin's projections of the states", "program": "our DFT code", "known_error": "In our tests on 61 crystals, our DFT code and VASP agreed within 0.05 eV on a centre and 1 point on a share nine times in ten, but another choice of orbitals often changes a share by 10 to 60% of itself, and typically moves a centre by 0.1 eV, or by 0.3 for an early metal's d and 0.7 for a metal's p."}, "notes": ["Our DFT code projects the states on free atoms' orbitals, made orthogonal by Löwdin's method, and our own script averages over energy, so counts and shares are approximate.", "A shell's centre is the mean energy of the middle 80% of its filled states, over all its element's atoms, and its marks are the means around their 10% and 90% points. Its count includes its share of the bonds, so a formally empty shell has one too.", "Energies are from the Fermi level, and states are counted down to −12 eV, or −17 for Sc 3d, Ga 4s, Ga 4p and Al 3p. A shell may have gaps between its marks, so its centre is a mean and needn't be a level. Weight in a distant band can pull a mark far out, and the centre too.", "Densities of states are of both spins, and are converged to about 5%, except beside narrow peaks and in dips. Those at the Fermi level are averaged over about 0.1 eV, so beside a steep edge they take in its tail.", "The rest of the states lies in shells that aren't named, such as most elements' outer s, or in no orbital, as between the atoms. Most metals' empty p shells aren't projected on, so their neighbours' counts and shares take in part of that weight.", "The d shell of Sc is wide enough to take in part of the neighbours' states, so its weight in the filled states and at the Fermi level can be too high.", "These states are calculated without spin–orbit coupling, which would split Ir 5d."], "structure": {"cell": {"a": 4.237, "c": 6.621}, "sites": [["Sc", "1a", 0, 0, 0], ["Ir", "1b", 0, 0, 0.5], ["Ga", "4i", 0, 0.5, 0.2927], ["Al", "1c", 0.5, 0.5, 0]], "relaxed_in": "r²SCAN", "starting_structure": "a calculated one from the Open Quantum Materials Database"}, "values": {"filled_shells": {"Sc 3d": {"electrons_per_atom": 2.1, "centre_eV": -2.45, "lower_mark_eV": -6.3, "upper_mark_eV": -0.5}, "Ir 5d": {"electrons_per_atom": 8.1, "centre_eV": -3.38, "lower_mark_eV": -5.8, "upper_mark_eV": -1.4}, "Ga 4s": {"electrons_per_atom": 1.1, "centre_eV": -7.02, "lower_mark_eV": -10.0, "upper_mark_eV": -2.6}, "Ga 4p": {"electrons_per_atom": 2.1, "centre_eV": -4.05, "lower_mark_eV": -8.5, "upper_mark_eV": -0.9}, "Al 3p": {"electrons_per_atom": 2.1, "centre_eV": -3.83, "lower_mark_eV": -8.6, "upper_mark_eV": -1.0}}, "states_at_the_fermi_level_per_eV_per_atom": 0.29, "mean_states_per_eV_per_atom_in_ranges_from_the_fermi_level": {"−1.5 to 0 eV": 0.35, "−0.3 to 0 eV": 0.3, "0 to 0.3 eV": 0.26, "0 to 1.5 eV": 0.36}, "shares_at_the_fermi_level_percent": {"Ga 4p": 38, "Sc 3d": 21, "Ir 5d": 17, "Al 3p": 12, "Ga 4s": 8, "the rest": 5}, "states_at_the_fermi_level_per_eV_per_atom_of_its_element": {"Sc 3d": 0.42, "Ir 5d": 0.33, "Ga 4s": 0.041, "Ga 4p": 0.19, "Al 3p": 0.24}}, "ground_state": {"method": "r²SCAN", "program": "our DFT code", "energy_above_hull_meV_per_atom": 64, "magnetic_order": "none"}, "notes_on_the_results": {"notes": ["Within 1.5 eV of the Fermi level the density of states, per eV and atom and averaged over about 0.1 eV, is highest (0.62) at the upper end of that range. Within 1.5 eV of the Fermi level it is lowest (0.24) at +1.15 eV."]}, "run_times": {"this_property": ["Our DFT code, r²SCAN single point with density of states (7 atoms, 486 k-points, 2,560-point k-mesh for the density of states): 35 s on 4 vCPUs (AMD EPYC)."]}}